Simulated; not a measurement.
{"formula": "C4H12Cu3Mo2N2O10", "space_group": "P-1", "property": "effective masses", "method": {"name": "r²SCAN+U+rVV10 without spin–orbit coupling or phonons, as the bare bands' conductivity masses, averaged over each edge's carriers at 300 K", "program": "The DFT code and BoltzTraP2 26.3.1"}, "notes": ["A carrier's mass is the harmonic mean over directions.", "The distance to the next band is the least at one k-point, among the states within 0.1 eV of the edge.", "The moments are held in their order, which a real crystal may have lost at 300 K. Another order, even of nearly the same energy, can halve or double a heavy mass.", "Values are capped at 50 mₑ. A heavier mass is only rough, and the interpolation's noise can make it far too light.", "These masses can depend strongly on the U, and with the same U two codes differed by a quarter in one of our tests. Real carriers in such a crystal may hop as small polarons, which are left out.", "The remaining notes are on the crystal's structure and ground state.", "r²SCAN binds monovalent Cu in oxides too weakly against divalent Cu and the metal, by about 0.1 eV for each Cu atom in our test against measurement. So it makes Cu₂O unstable against CuO and Cu, though the real one is stable.", "r²SCAN+U+rVV10 can choose the wrong magnetic order, or give one to a crystal that really has none."], "caution": "Some of these results are doubtful; see the notes after them.", "values": {"electron_mass_mₑ": "over 50", "electron_masses_by_direction_mₑ": {"at 3° from a": 42, "normal to the ab plane": "over 50", "at 7° from the normal to the ac plane": "over 50"}, "electron_density_of_states_mass_mₑ": 17, "effective_density_of_conduction_states_at_300_K_per_cm3": 1.7e+21, "distance_to_the_next_conduction_band_of_its_spin_eV": 0.14, "hole_mass_mₑ": 8.0, "hole_masses_by_direction_mₑ": {"at 10° from [110]": 4.9, "at 7° from [1−10]": 7.4, "at 2° from c": 28}, "hole_density_of_states_mass_mₑ": 5.1, "effective_density_of_valence_states_at_300_K_per_cm3": 2.9e+20, "distance_to_the_next_valence_band_of_its_spin_eV": 0.1}, "structure": {"cell": {"a": 5.643, "b": 5.658, "c": 9.355, "alpha": 95.13, "beta": 91.89, "gamma": 100.23}, "sites": [["N", "2i", 0.0943, 0.518, 0.6492], ["H", "2i", 0.0776, 0.824, 0.4379], ["H", "2i", 0.0923, 0.1934, 0.3231], ["H", "2i", 0.242, 0.2138, 0.5759], ["H", "2i", 0.2521, 0.637, 0.6386], ["H", "2i", 0.2904, 0.4033, 0.0953], ["H", "2i", 0.275, 0.4777, 0.3771], ["Cu", "1a", 0, 0, 0], ["Cu", "2i", 0.1253, 0.4631, 0.8569], ["Mo", "2i", 0.4692, 0.9451, 0.1843], ["C", "2i", 0.0906, 0.3002, 0.549], ["C", "2i", 0.1036, 0.3598, 0.3932], ["O", "2i", 0.1256, 0.3546, 0.0545], ["O", "2i", 0.141, 0.904, 0.168], ["O", "2i", 0.361, 0.8348, 0.9158], ["O", "2i", 0.427, 0.337, 0.8253], ["O", "2i", 0.4656, 0.929, 0.6412]], "relaxed_in": "r²SCAN+U+rVV10 (U = 2.7 eV on Mo)", "starting_structure": "a measured one from the Crystallography Open Database"}, "ground_state": {"method": "r²SCAN+U+rVV10", "program": "dft", "energy_above_hull_meV_per_atom": 199, "magnetic_order": "antiferromagnetic"}, "notes_on_the_results": {"notes": ["Electrons: 41.7 mₑ at 3° from a, 170 normal to the ab plane and 220 at 7° from the normal to the ac plane, with a harmonic mean of 87. Their density-of-states mass, with all bands and valleys, is 16.6 mₑ. At the edge's own wavevector, the next band of its spin lies 0.19 eV higher. Among the states within 0.1 eV of the edge, that vertical distance falls to about 0.14 eV.", "The gap of these bands, 1.10 eV, is well under HSE06's, 3.50, but HSE06 can overstate the gaps of such compounds, so either may be the nearer.", "The magnetic cell is twice as large as the crystal's primitive cell. That folds the bands, so the next band can be the same one, brought from another wavevector.", "The remaining notes are on the crystal's structure and ground state.", "The crystal has moments on Cu, which has no U, and in our tests on such compounds the gap in r²SCAN+U+rVV10 was typically a third of HSE06's."], "on_the_method": {"known_error": "We have no test on magnets or on bands as narrow as its electrons' and holes', whose masses depend strongly on the functional and the U, and whose real carriers often hop as small polarons."}}, "run_times": {"this_property": ["r²SCAN+U+rVV10 single point with band energies, 7 runs (66 atoms, 72 k-points, spin-polarised): from 54 s (bands at 1 k-point) to 3.5 min (bands at 160 k-points) on 16 vCPUs (AMD EPYC), summing to 17 min.", "BoltzTraP2, band interpolation and Boltzmann transport (66 atoms, 12 bands, 180 irreducible k-points): 3 s on 4 vCPUs (AMD EPYC).", "Together these used 4.6 vCPU-hours."]}}